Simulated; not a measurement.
{"formula": "CoPd2Cu", "space_group": "R3m", "property": "band gap", "method": {"name": "HSE06, without phonons or spin–orbit coupling", "program": "dft", "known_error": "In our tests HSE06 closed several narrow gaps, of up to 0.3 eV, and an optical one of 0.75 eV. A zero can also be false where the real crystal has a lower symmetry."}, "notes": ["The remaining notes are on the crystal's structure and ground state.", "r²SCAN puts the magnetic metals Cr, Fe and Co too low in energy beside many of their compounds, so one that has been made can seem unstable, most of all where that element is among its competing phases.", "r²SCAN can give a metal moments that are too large, or that the real one lacks, and can choose the wrong order."], "values": {"band_gap_eV": 0.0}, "structure": {"cell": {"a": 2.688, "c": 25.562}, "sites": [["Co", "3a", 0, 0, 0], ["Pd", "3a", 0, 0, 0.4158], ["Pd", "3a", 0, 0, 0.5841], ["Cu", "3a", 0, 0, 0.1667]], "relaxed_in": "r²SCAN", "starting_structure": "a calculated one from the Alexandria database"}, "ground_state": {"method": "r²SCAN", "program": "dft", "energy_above_hull_meV_per_atom": 98, "band_gap_eV": 0.0, "magnetic_order": "ferromagnetic"}, "notes_on_the_results": {"notes": ["Neither spin has a gap at the Fermi level in HSE06.", "HSE06's result is from a start with a U on the d or f orbitals (but none in the result), which ends 50 meV per atom below the usual start, with no atom moved.", "The remaining notes are on the crystal's structure and ground state.", "Another structure of this formula, one built by analogy with a form of MnPd₂Cu, in space group Fm-3m, lies 81 meV per atom below the crystal."]}, "run_times": {"this_property": ["HSE06 single point with band energies, 2 runs (4 atoms, 432 k-points, bands at 7 k-points, spin-polarised): 5.2 to 5.8 min each on 16 vCPUs (Intel Xeon).", "HSE06 single point (4 atoms, 432 k-points, spin-polarised): 3.2 min on 16 vCPUs (Intel Xeon).", "Together these used 3.8 vCPU-hours."]}}